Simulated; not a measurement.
{"fragment": "NH2", "formula": "H2N", "covered_by": "C2H5*, 4 in the cell, or 3.9 a nm²", "face": "Ru(0001)", "about": "Part of a network of reactions for the thermal atomic layer deposition of Ru on itself. The slab was cut from the crystal at rev-vdW-DF2's lattice (a = 2.711, c = 4.276 Å), and is 6.4 Å thick, with its lowest 50% of atoms held. In rev-vdW-DF2's tests of this slab with Cl, CO and an adatom, a finer k-mesh than the energies' moved an energy of adsorption by up to 0.01 eV (0.5%), a wider cell (where the site was the same) by 0.01 eV (0.6%), and more held layers by 0.07 eV (3.3%), where the percentages are of those energies' mean size.", "method": "Plane-wave PAW DFT in our DFT code. rev-vdW-DF2 made the structures and vibrations, from starts that learned potentials proposed, and r²SCAN+rVV10, optB88-vdW and RPBE are single points on those structures. optB88-vdW is close kin to rev-vdW-DF2, so their agreement shows little. RPBE has no dispersion, so it binds large fragments too weakly, to the slab and to each other. A star marks what is adsorbed. Energies are electronic, with no zero-point energy unless they say so. PET-MAD ran with D3 dispersion. The slab is Ru64, with its lowest 32 atoms held, in a cell of 1.02 nm² by 22.5 Å, with a dipole correction. Its k-mesh is 2×2 shifted for structures and 3×3 shifted for energies, which are extrapolated from a Gaussian smearing of 0.2 eV. Each energy had a search for lower electronic states. rev-vdW-DF2's also tested for a magnet, and the other methods have spin only where it found one. In a bond or a structure the slab's atoms are marked (s) and the layer's (l), and z is from the slab's highest atom under the layer alone. Atoms count as bonded within 1.22 times the sum of their covalent radii plus 0.1 Å, and hollows of different stacking aren't told apart. Wavenumbers are with the slab held still, so by the reduced mass the stretch of a bond to one of its atoms is too low, by up to about half where that atom is much the lighter. The layer is held still too, so the stretch of a heavy atom's bond to one of its light atoms can be several times too low. The layer's copies are spectators, and whatever the equation names is added to them. Every structure has that same count, which stay whole on the slab but are arranged anew, and its energy is taken against the layer alone, as its own search arranged it, which needn't be the lowest way. What is added can squeeze the spectators into the rest of a small cell, which can cost more than on a wide face at this coverage. Only a metal atom that is added, bare or in a complex, may bond to spectators, and not if one of its ligands is their like. Any other bond to one counts as another species, and so as another step. Whether such a layer would form, or last at a process's temperature, isn't tested here.", "the_layer_alone_in_rev-vdW-DF2": {"copies_by_their_bonds": {"C to 3 Ru; H to 1 Ru (×2)": 3, "C to 2 Ru; H to 1 Ru": 1}}, "known_errors": ["Against 9 binding energies of H, O and small molecules on Ru, Rh and Ir, derived from measurements, the mean absolute error was 0.33 eV (29% of the mean size) in rev-vdW-DF2, 0.49 (43%) in r²SCAN+rVV10, 0.33 (29%) in optB88-vdW and 0.29 (25%) in RPBE. In rev-vdW-DF2, all of them were too strong. RPBE's error is mostly that of NH₃ and two alkanes, which it binds too weakly or not at all. In rev-vdW-DF2, 7 differences between them of over 0.2 eV (0.61 on average) were 25% off, and 100% had the right sign. So rev-vdW-DF2 missed our pass mark (0.2 eV and 25%, with differences under 50% off and 85% right in sign). Trends between faces are barely tested. No measured case had a halogen, a precursor or a large ligand, or was on Mo or a compound.", "That check is of clean faces. Among spectators only two values were checked, water's binding among O on Ru and CO's barrier to burning among O on Rh (with 0.44 of a layer, against the measured 0.5), and the mean absolute error was 0.18 eV (20% of the mean size) in rev-vdW-DF2, 0.33 (37%) in r²SCAN+rVV10, 0.18 (21%) in optB88-vdW and 0.27 (30%) in RPBE. These are too few for a pass.", "A lower arrangement may exist. A fragment that is no step's reactant has seldom had such a start.", "Of 161 random states and tops on covered faces, a search twice as long from another seed found one lower by over 0.1 eV for 29 (18%), by 1.12 eV at most, and only a higher one for 25. It found one for 1 of the 2 that had none.", "In 14 random cases with no spin in the narrower cells, VASP's r²SCAN+rVV10 gave the saddles' heights over their two ends within 0.008 eV of this program's on average (1.0% of their mean size), and 0.04 eV at worst."], "search": "The learned potential PET-MAD relaxed 72 starts, and then 32 changes to the lowest. Some were set aside, as a spectator broke up (14 starts). Another learned potential relaxed the lowest again. DFT relaxed 5 of the proposed structures.", "reaction": "NH3(g) → NH2* + 0.5 H2(g)", "its_energy_eV": {"covered": {"rev-vdW-DF2": -0.51, "r²SCAN+rVV10": -0.57, "optB88-vdW": -0.55, "RPBE": 0.05, "range": "0.62 eV, 148% of their mean size (0.06 eV without RPBE)", "signs": "differ, but only by RPBE's"}, "clean": {"rev-vdW-DF2": -0.75, "r²SCAN+rVV10": -0.81, "optB88-vdW": -0.73, "RPBE": -0.18}}, "rise_from_the_clean_face_eV": {"rev-vdW-DF2": 0.23, "r²SCAN+rVV10": 0.24, "optB88-vdW": 0.19, "RPBE": 0.23, "range": "0.05 eV, 22% of their mean size (0.05 eV without RPBE)", "signs": "agree"}, "in_rev-vdW-DF2": {"bonded": "N to 2 Ru", "bonded_on_the_clean_face": "N to 2 Ru", "bonds_to_the_slab_Å": {"N1–Ru(s)": [2.07, 2.13]}, "own_bonds_Å": {"N1–H2": 1.03, "N1–H3": 1.03}, "bader_charge_e": -0.35, "bader_charges_e": {"N1": -1.03, "H2": 0.34, "H3": 0.34}, "work_function_eV": {"the_layer_alone": 3.75, "with_it": 3.52}, "wavenumbers_cm-1": "155 345 490 620 676 731 1477 3287 3380", "to_the_nearest_spectators_Å": ["N1–C(l) 2.91", "N1–H(l) 3.18", "H3–H(l) 3.23"], "structure_Å": "N1 0.00 0.00 1.71; H2 0.69 -0.45 2.32; H3 -0.74 0.40 2.29; Ru(s) 0.82 1.30 0.23; Ru(s) -0.53 -0.98 -0.04; C(l) 1.63 2.40 1.93; H(l) -1.57 -2.48 2.94; H(l) -2.82 2.76 3.00"}, "run_times": ["a search for a fragment's layers with the learned potential PET-MAD (141 atoms): 2,943 s on 16 vCPUs (AMD EPYC).", "anneals by molecular dynamics, and relaxations with a learned potential, and not DFT (92 atoms): 101 s on one shared H100.", "relaxations with a learned potential, and not DFT, 2 runs (92 to 95 atoms): 2 s each on one shared H100.", "rev-vdW-DF2 relaxation of a slab in our DFT code, 10 runs (92 to 95 atoms): 64 to 221 s each on 16 vCPUs (AMD EPYC, Intel Xeon).", "rev-vdW-DF2 single point on a slab in our DFT code, with a search for lower electronic states, 4 runs (92 to 95 atoms): 20 to 540 s each on 16 vCPUs (AMD EPYC, Intel Xeon).", "a search for a fragment's poses with the learned potential PET-MAD (67 atoms): 60 s on 16 vCPUs (AMD EPYC).", "a search for a fragment's poses among spectators with the learned potential PET-MAD (95 atoms): 420 s on 16 vCPUs (AMD EPYC).", "r²SCAN+rVV10 single point on a slab in our DFT code, with a search for lower electronic states, 2 runs (92 to 95 atoms): 129 to 224 s each on 16 vCPUs (AMD EPYC).", "optB88-vdW single point on a slab in our DFT code, with a search for lower electronic states, 2 runs (92 to 95 atoms): 54 to 67 s each on 16 vCPUs (AMD EPYC).", "RPBE single point on a slab in our DFT code, with a search for lower electronic states, 2 runs (92 to 95 atoms): 35 to 59 s each on 16 vCPUs (AMD EPYC, Intel Xeon).", "rev-vdW-DF2 force constants of an adsorbate by finite differences in our DFT code (95 atoms): 456 s on 16 vCPUs (Intel Xeon)."]}